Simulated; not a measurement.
{"formula": "RuPd3In4", "space_group": "P4/mmm", "property": "orbital make-up of the electronic states", "method": {"name": "r²SCAN, with Löwdin's projections of the states", "program": "our DFT code", "known_error": "In our tests on 61 crystals, our DFT code and VASP agreed within 0.05 eV on a centre and 1 point on a share nine times in ten, but another choice of orbitals often changes a share by 10 to 60% of itself, and typically moves a centre by 0.1 eV, or by 0.3 for an early metal's d and 0.7 for a metal's p."}, "notes": ["Our DFT code projects the states on free atoms' orbitals, made orthogonal by Löwdin's method, and our own script averages over energy, so counts and shares are approximate.", "A shell's centre is the mean energy of the middle 80% of its filled states, over all its element's atoms, and its marks are the means around their 10% and 90% points. Its count includes its share of the bonds, so a formally empty shell has one too.", "Energies are from the Fermi level, and states are counted down to −12 eV, or −17 for In 5s and In 5p. A shell may have gaps between its marks, so its centre is a mean and needn't be a level. Weight in a distant band can pull a mark far out, and the centre too.", "Densities of states are of both spins, and are converged to about 5%, except beside narrow peaks and in dips. Those at the Fermi level are averaged over about 0.1 eV, so beside a steep edge they take in its tail.", "The rest of the states lies in shells that aren't named, such as most elements' outer s, or in no orbital, as between the atoms. Most metals' empty p shells aren't projected on, so their neighbours' counts and shares take in part of that weight.", "These states are calculated without spin–orbit coupling, which would split In 5p."], "structure": {"cell": {"a": 3.238, "c": 13.088}, "sites": [["Ru", "1a", 0, 0, 0], ["Pd", "1b", 0, 0, 0.5], ["Pd", "2g", 0, 0, 0.2461], ["In", "2h", 0.5, 0.5, 0.119], ["In", "2h", 0.5, 0.5, 0.3738]], "relaxed_in": "r²SCAN", "starting_structure": "a calculated one from the Alexandria database"}, "values": {"filled_shells": {"Ru 4d": {"electrons_per_atom": 7.6, "centre_eV": -1.81, "lower_mark_eV": -4.2, "upper_mark_eV": -0.6}, "Pd 4d": {"electrons_per_atom": 9.4, "centre_eV": -3.34, "lower_mark_eV": -4.9, "upper_mark_eV": -1.9}, "In 5s": {"electrons_per_atom": 1.0, "centre_eV": -6.8, "lower_mark_eV": -9.0, "upper_mark_eV": -3.1}, "In 5p": {"electrons_per_atom": 2.0, "centre_eV": -3.9, "lower_mark_eV": -7.7, "upper_mark_eV": -0.8}}, "states_at_the_fermi_level_per_eV_per_atom": 0.3, "mean_states_per_eV_per_atom_in_ranges_from_the_fermi_level": {"−1.5 to 0 eV": 0.61, "−0.3 to 0 eV": 0.33, "0 to 0.3 eV": 0.28, "0 to 1.5 eV": 0.32}, "shares_at_the_fermi_level_percent": {"In 5p": 38, "Pd 4d": 24, "Ru 4d": 23, "In 5s": 7, "the rest": 8}, "states_at_the_fermi_level_per_eV_per_atom_of_its_element": {"Ru 4d": 0.56, "Pd 4d": 0.19, "In 5s": 0.043, "In 5p": 0.23}}, "ground_state": {"method": "r²SCAN", "program": "our DFT code", "energy_above_hull_meV_per_atom": 52, "magnetic_order": "none"}, "notes_on_the_results": {"notes": ["Within 1.5 eV of the Fermi level the density of states, per eV and atom and averaged over about 0.1 eV, is highest (1.01) at −1.10 eV. It stays above half of that from −1.33 to −0.43 eV. Within 1.5 eV of the Fermi level it is lowest (0.27) at the upper end of that range."]}, "run_times": {"this_property": ["Our DFT code, r²SCAN single point with density of states (8 atoms, 363 k-points, 2,000-point k-mesh for the density of states): 31 s on 4 vCPUs (AMD EPYC)."]}}